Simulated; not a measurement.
{"formula": "InSe3", "space_group": "P1", "property": "spin–orbit splittings at the band edges", "method": {"name": "r²SCAN with spin–orbit coupling", "program": "dft", "known_error": "In our tests on 11 semiconductors with no atom heavier than tellurium, r²SCAN's split-off energies were typically 5% under the measured ones (in Carrier and Wei, arXiv:cond-mat/0403409), while its gaps are usually too narrow, and its spin splittings have had only one test against measurement (Sakano et al., arXiv:1205.3005)."}, "notes": ["The bands, and so the gap, were made self-consistent with spin–orbit coupling, with no atom moved.", "Coordinates of k are in the reciprocal axes of the conventional cell."], "caution": "The crystal's structure or ground state is in some doubt; see the notes after the results.", "structure": {"cell": {"a": 4.08, "b": 6.962, "c": 8.953, "alpha": 69.69, "beta": 78.94, "gamma": 77.81}, "sites": [["In", "1a", 0, 0, 0], ["In", "1a", 0.4384, 0.7102, 0.3878], ["Se", "1a", 0.03, 0.6368, 0.2178], ["Se", "1a", 0.0359, 0.0206, 0.7051], ["Se", "1a", 0.2864, 0.4695, 0.6763], ["Se", "1a", 0.3289, 0.1021, 0.3473], ["Se", "1a", 0.3964, 0.2156, 0.0603], ["Se", "1a", 0.8138, 0.7211, 0.724]], "relaxed_in": "r²SCAN+rVV10", "starting_structure": "a calculated one from the Alexandria database"}, "values": {"r²SCAN_gap_without_the_coupling_eV": 0.93, "r²SCAN_gap_with_the_coupling_eV": 0.87, "valence_top_at": "near k = (0.03, 0.4, −0.28)", "conduction_bottom_at": "near k = (0, 0.02, 0.31)", "valence_spin_splitting_meV": 59, "conduction_spin_splitting_meV": 60}, "ground_state": {"method": "r²SCAN+rVV10", "program": "dft", "energy_above_hull_meV_per_atom": 63, "magnetic_order": "none"}, "notes_on_the_results": {"notes": ["Without the coupling, neither edge is a threefold level that lies clear of the other bands, so no split-off energy is given.", "Spins at the valence edge: the band's two branches lie 59 meV apart, with their spins roughly along [0 3 −2]. The edge is a valley away from the k-points at which time reversal makes them meet, so it has no linear coefficient. Of such points the band comes nearest to the edge at Γ, 37 meV lower, near which its branches part by 2αk, with α of 0.15 eV Å roughly along [0 1 −3] and next to nothing across it.", "Spins at the conduction edge: the band's two branches lie 60 meV apart. The edge lies 0.149 Å⁻¹ from the zone-boundary point k = (0, 0, 0.5), where time reversal makes them meet, and 371 meV lower than the band there. That is more than the splitting, so the edge has been moved by something else, and no linear coefficient describes it. Close to that point the band's branches part by 2αk, with α of 2.31 eV Å roughly along [1 1 −2] and next to nothing across it, which doesn't count as the edge's.", "The remaining notes are on the crystal's structure and ground state.", "At its size, the gap in r²SCAN+rVV10 is typically 20 to 40% too narrow, by our tests, and can be under half the real one."]}, "run_times": {"this_property": ["r²SCAN single point, 2 runs (8 atoms): 11 s (48 k-points) and 47 s (160 k-points) on 4 vCPUs (Intel Xeon).", "r²SCAN single point with band energies, 3 runs (8 atoms, 48 k-points): from 12 s (bands at 47 k-points) to 39 s (bands at 153 k-points) on 4 vCPUs, summing to 78 s.", "r²SCAN+SOC single point with band energies (8 atoms, 48 k-points, with a search for the band edges over many further k-points): 48 s on 16 vCPUs (AMD EPYC).", "Together these used 22 vCPU-minutes."]}}